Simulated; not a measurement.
{"formula": "TaTe4", "space_group": "P4/mcc", "property": "electron–phonon coupling and superconductivity", "method": {"name": "An attempt at harmonic phonons and their coupling to the electrons by linear response in r²SCAN, without spin–orbit coupling", "program": "dft", "known_error": "In our tests, several metals that have been made had an imaginary phonon in PBEsol, and of the 48 that didn't, three had one in r²SCAN."}, "notes": ["The second relaxation and the linear response have no dispersion forces.", "The remaining notes are on the crystal's structure and ground state.", "A real form can lie above another if it is made at high pressure or temperature. DFT can also misrank two forms, as r²SCAN puts rutile above anatase, and hcp Co above bcc."], "values": {"electron_phonon_coupling_lambda": null, "superconducting_temperature_K": null}, "structure": {"cell": {"a": 6.551, "c": 6.859}, "sites": [["Ta", "2a", 0, 0, 0.25], ["Te", "8m", 0.1419, 0.3243, 0]], "relaxed_in": "r²SCAN+rVV10", "starting_structure": "a calculated one from the Materials Project"}, "ground_state": {"method": "r²SCAN+rVV10", "program": "dft", "energy_above_hull_meV_per_atom": 17, "magnetic_order": "none"}, "notes_on_the_results": {"notes": ["No value is given. In r²SCAN it has an imaginary harmonic phonon, of 5.9i meV at q = (0.5, 0, 0.5) in the reciprocal axes of the cell that is given. The crystal may distort, or be held by its atoms' own motion, or the functional may be wrong. Over the two modes of that frequency, Ta has 66% of the atoms' mean square displacement and Te 34%. That displacement is 80% along c and 20% in the plane of a and b. Of the mean square motion between Ta and its nearest neighbours (Te), 16% is along the bonds and the rest across them. The run stops at the first phonon past about 2.5i meV, so any that it hadn't reached may be more strongly imaginary. For the linear response, the crystal was first relaxed again in r²SCAN, where its volume is 2.8% larger. Spin–orbit coupling is left out, which may matter with Ta.", "The remaining notes are on the crystal's structure and ground state.", "The crystal lies 17 meV per atom above another structure of this formula, one from the Materials Project in space group P4/ncc."]}, "run_times": {"this_property": ["r²SCAN single point, 2 runs (10 atoms): 9 s (36 k-points) and 30 s (288 k-points) on 4 vCPUs (AMD EPYC).", "r²SCAN relaxation (10 atoms, 128 k-points, 6 steps): 10 s on 16 vCPUs (AMD EPYC).", "r²SCAN DFPT electron–phonon coupling with its ground state, Boltzmann resistivity and Eliashberg equations, stopped early after an imaginary phonon (10 atoms, 108 k-points, 4-point q-mesh): 10 min on 60 vCPUs (Intel Xeon).", "Together these used 10 vCPU-hours."]}}